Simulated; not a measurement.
{"formula": "Ge2SiSe6", "space_group": "C2/c", "property": "dielectric response", "method": {"name": "r²SCAN perturbation theory for the field, and r²SCAN+rVV10 finite displacements for the vibrations, at 0 K", "program": "dft", "known_error": "In our tests against measurements, in r²SCAN, electronic permittivities of main-group and closed-shell compounds were typically 4% too high (65 crystals), and static ones under 20 were 4% off (85, mostly measured at room temperature)."}, "notes": ["In our tests on crystals that have gaps under 1.5 eV and no Pb or Bi, the electronic permittivity was up to 40% off.", "The indices and the reflectance, at normal incidence, hold well below the gap and above the vibrations, and the polarisability is by Clausius and Mossotti's relation. A single permittivity is a mean over directions, and the single index and the reflectance follow from the mean electronic permittivity. The principal indices are listed lowest first, and the birefringence is their spread.", "Tensors have x along a and y in the plane of a and b, and a Born tensor is that of the atom at its site's listed position, with a row for each direction of the field. An element's sites are numbered in the structure's order.", "The listed frequencies are harmonic, at Γ and transverse, with each degenerate set given once. Stability away from Γ wasn't calculated.", "The remaining notes are on the crystal's structure and ground state.", "The gap in r²SCAN+rVV10 is typically 20 to 30% too narrow, by our tests."], "caution": "Some of these results are doubtful; see the notes after them.", "structure": {"cell": {"a": 13.059, "b": 13.3, "c": 6.125, "beta": 115.54}, "sites": [["Ge", "8f", 0.2129, 0.0855, 0.3694], ["Si", "4e", 0, 0.301, 0.25], ["Se", "8f", 0.0974, 0.4013, 0.5819], ["Se", "8f", 0.1134, 0.2216, 0.1092], ["Se", "8f", 0.1529, 0.0737, 0.6799]], "relaxed_in": "r²SCAN+rVV10", "starting_structure": "a calculated one from the Alexandria database"}, "values": {"static_permittivity": 9.69, "electronic_permittivity": 7.0, "ionic_permittivity": 2.69, "refractive_index": 2.65, "principal_refractive_indices": [2.57, 2.642, 2.721], "birefringence": 0.151, "reflectance_below_the_gap": 0.204, "electronic_polarisability_Å3_per_formula_unit": 38.2, "static_permittivity_tensor": [[10.3, 0, 1.43], [0, 9.74, 0], [1.43, 0, 9.05]], "electronic_permittivity_tensor": [[7.28, 0, 0.29], [0, 6.98, 0], [0.29, 0, 6.73]], "born_charges_e": [{"site": "Ge", "mean": 2.89, "tensor": [[3.21, -1.08, 0.22], [1.16, 2.78, -0.52], [0.29, 0.48, 2.68]]}, {"site": "Si", "mean": 2.82, "tensor": [[3.15, 0, 0.61], [0, 2.88, 0], [0.34, 0, 2.44]]}, {"site": "Se1", "mean": -1.58, "tensor": [[-2.13, -0.47, -0.72], [-0.66, -1.04, -0.51], [-0.79, -0.59, -1.56]]}, {"site": "Se2", "mean": -1.38, "tensor": [[-1.67, 0.89, -0.23], [0.59, -1.68, 0.23], [-0.15, 0.19, -0.79]]}, {"site": "Se3", "mean": -1.34, "tensor": [[-0.98, -0.22, 0.42], [-0.17, -1.5, 0.54], [0.48, 0.57, -1.55]]}], "infrared_active_frequencies_cm-1": [48, 54, 68, 69, 80, 81, 91, 96, 106, 131, 149, 149, 194, 203, 213, 245, 259, 263, 273, 298, 298, 380, 387, 472], "permittivity_that_each_adds": [0.07, 0.01, 0.08, 0.08, 0.24, 0.17, 0.27, 0.01, 0.03, 0.01, 0.01, 0.03, 0.01, 0.01, 0.01, 0.51, 0.24, 0.2, 0.2, 0.14, 0.01, 0.17, 0.12, 0.08], "other_optical_frequencies_cm-1": [29, 37, 49, 49, 64, 70, 77, 82, 86, 102, 103, 107, 117, 130, 158, 187, 201, 224, 248, 257, 258, 269, 292, 303, 375, 380, 460], "highest_polar_longitudinal_frequency_cm-1": 481}, "ground_state": {"method": "r²SCAN+rVV10", "program": "dft", "energy_above_hull_meV_per_atom": 51, "magnetic_order": "none"}, "notes_on_the_results": {"notes": ["The least direct gap is only 1.39 eV in r²SCAN+rVV10, whose gaps are usually too narrow, so the electronic permittivity and the figures that grow with it may be too large. In our tests r²SCAN's ε∞ was 7% above measurement in GaAs, but 29% in Cu₂O, whose band edge has d states.", "Of the 2.69 that the ions add to the mean permittivity, 0.51 comes from the vibration at 245 cm⁻¹ (kinetic energy 51% Ge and 49% Se), 0.27 from that at 91 cm⁻¹ (71% Se and 23% Ge) and 0.24 from that at 259 cm⁻¹ (53% Ge and 47% Se). The lowest vibration that adds 0.1 or more is at 80 cm⁻¹ (85% Se and 15% Ge), and adds 0.24. The polar vibrations' mean frequency, weighted by what each adds and taken over inverse squares, is 129 cm⁻¹. That leaves out those under 68 cm⁻¹, which together add only 0.08.", "The lowest optical vibration's kinetic energy is 85% Se and 13% Ge, and the highest one's 84% Si and 15% Se.", "The structure's symmetry forbids piezoelectricity."]}, "run_times": {"this_property": ["r²SCAN+rVV10 finite-difference Γ-point phonons with their ground state (18 atoms, 45 k-points): 14 s on one H100 GPU.", "r²SCAN DFPT permittivity and Born charges with their ground state (18 atoms, 45 k-points, further k-points of its own for the field's response): 2.8 min on 4 vCPUs (AMD EPYC 9R45).", "Together these used 11 vCPU-minutes and 14 s of an H100."]}}